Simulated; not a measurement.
{"formula": "NbNi9Al2", "space_group": "P4/mmm", "property": "optical response and colour of a metal", "method": {"name": "r²SCAN", "program": "dft", "known_error": "In our tests on 21 metals, its reflectance near 633 nm missed the measured one by 4 percentage points in the median, but by 19 to 28 in copper, TiN and AuAl₂, and in an earlier test by 38 in VN."}, "notes": ["The spectrum is that of independent particles, without local fields or spin–orbit coupling. The free electrons' damping isn't calculated, but taken as 0.1 eV. The transitions between bands are smeared by 0.1 eV, and their lifetimes, which would smooth peaks and dips, are left out.", "A reflectance is a flat surface's at normal incidence, and the colour is that of its mirror reflection in daylight. They and ε are means over polarisations. The film is free-standing and has that mean ε, and the sunlight is AM1.5G. The sphere is far smaller than the wavelength, and a value for a range is a mean over photon energy.", "These are the figures of the magnetic order that is given, and can change much with that order. The plasma energy and colour can be far off if the moments are false.", "The lowest plasmon is taken as the first energy at which ε₁ rises through zero with an ε₂ under 2, or under 5 if that zero is sharp. The strongest peak of energy loss can lie far higher. Over 8 eV ε₁ often grazes zero, so the plasmon can be many eV wide, and another zero could have counted. Its energy hasn't been tested against measurement."], "caution": "The crystal's structure or ground state is in some doubt; see the notes after the results.", "structure": {"cell": {"a": 3.581, "c": 10.574}, "sites": [["Nb", "1a", 0, 0, 0], ["Ni", "1c", 0.5, 0.5, 0], ["Ni", "2e", 0, 0.5, 0.5], ["Ni", "2h", 0.5, 0.5, 0.3367], ["Ni", "4i", 0, 0.5, 0.1718], ["Al", "2g", 0, 0, 0.3392]], "relaxed_in": "r²SCAN", "starting_structure": "a calculated one from the Materials Project"}, "values": {"unscreened_plasma_energy_of_free_electrons_eV": 2.52, "least_unscreened_plasma_energy_over_polarisations_eV": 2.16, "polarisation_of_plasmon_and_onset": "across c", "lowest_plasmon_eV": 17.77, "interband_onset_eV": null, "reflectance_percent": {"450 nm": 60, "550 nm": 63, "633 nm": 65, "650 nm": 66}, "permittivity_at_633_nm": {"ε1": -8.1, "ε2": 29}, "interband_ε2": {"0.5 eV": 26, "0.75 eV": 46, "1 eV": 54, "1.25 eV": 64, "1.5 eV": 60, "2 eV": 29, "3 eV": 16, "5 eV": 7.2}, "plasmonic_quality_−ε1/ε2_at_633_nm": 0.28, "colour_CIELAB": {"L*": 83, "a*": 1, "b*": 2, "C*": 3}, "sunlight_absorbed_by_an_opaque_piece_percent": 35, "daylight_through_a_10_nm_film_percent": 16, "width_of_hyperbolic_range_eV": 0.0, "absorption_of_a_small_sphere_in_water_um2_per_um3": {"400 to 700 nm": 12, "700 to 1350 nm": 2.3}, "mean_interband_ε2_from_800_to_2500_nm": 53}, "ground_state": {"method": "r²SCAN", "program": "dft", "energy_above_hull_meV_per_atom": 0, "magnetic_order": "ferromagnetic", "kind_of_order_is_decided_in_this_method": false}, "notes_on_the_results": {"notes": ["The free electrons' plasma energy is 2.52 eV (2.7 across c and 2.2 along c). The plasmon is given for light polarised across c, where the crystal conducts best. That polarisation's ε₁ first rises through zero at 0.33 eV, but with an ε₂ of 39 that is too damped to count as a plasmon. The lowest zero that is sharp, or has little loss, is the plasmon at 17.77 eV.", "Up to 8 eV, the mean ε₂ of the transitions between bands has a local peak of 66 at 1.3 eV. For light polarised across c, the ε₂ of the transitions between bands is already over 1 at 0.3 eV, the lowest energy that is looked at, so no onset is given. A clear window, in which it stays under 1 just above the plasmon, is looked for only where the plasmon lies under 5 eV.", "At 633 nm, depending on the polarisation, it reflects 66% across c and 64% along c, a contrast of 2 points.", "The absorption of a small sphere of it in water has no strong, clear peak between 0.5 and 5 eV, but rises to 74 μm² per μm³ by 5 eV. The sphere's plasmon needs ε₁ near −3.5 and a small ε₂.", "The remaining notes are on the crystal's structure and ground state.", "The magnetic order is undecided, since the lowest states are too close to rank with confidence. DFT often gives a metal weak moments that the real one lacks, so this one's may not be real."]}, "run_times": {"this_property": ["r²SCAN single point with independent-particle optics (12 atoms, 784 k-points, 196-point k-mesh for the optics, 188 bands, k·p interpolation between the k-points, spin-polarised): 96 s on 16 vCPUs (AMD EPYC)."]}}